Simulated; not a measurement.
{"formula": "Rb2CaMnCl6", "space_group": "Fm-3m", "property": "altermagnetism and spin splitting", "method": {"name": "r²SCAN+U+rVV10 (U = 1.7 eV on Mn)", "program": "dft", "known_error": "Its classing of a given order agreed with a second analysis for all 137 antiferromagnets in our tests, so it is as sure as the calculated order and structure."}, "notes": ["In the calculated order, spins are opposed in half of the Mn–Mn pairs at 7.32 Å and in all at 10.35 Å. The real crystal's pattern can be another.", "The remaining notes are on the crystal's structure and ground state.", "In our tests on five chlorides and bromides, the gap in r²SCAN with a U was up to 1.5 eV too narrow.", "r²SCAN+U+rVV10 can choose the wrong magnetic order, or give one to a crystal that really has none."], "structure": {"cell": {"a": 10.351}, "sites": [["Rb", "8c", 0.25, 0.25, 0.25], ["Ca", "4a", 0, 0, 0], ["Mn", "4b", 0.5, 0.5, 0.5], ["Cl", "24e", 0.2575, 0, 0]], "relaxed_in": "r²SCAN+U+rVV10 (U = 1.7 eV on Mn)", "starting_structure": "a calculated one from the Alexandria database"}, "values": {"is_altermagnet": false, "largest_spin_moment_within_a_sphere_μB": 4.47}, "ground_state": {"method": "r²SCAN+U+rVV10", "program": "dft", "energy_above_hull_meV_per_atom": 10, "magnetic_order": "antiferromagnetic"}, "notes_on_the_results": {"notes": ["It isn't an altermagnet, since a translation takes one spin's atoms to the other's, which makes the two spins' bands the same at every k-point. None of the orders that were searched is one.", "The remaining notes are on the crystal's structure and ground state.", "The spins lie 7.3 Å or more apart and hardly couple, so they would be paramagnetic at all but the lowest temperatures."]}}